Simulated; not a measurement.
{"formula": "CaCo2(P2O7)2", "space_group": "P1", "property": "orbital make-up of the electronic states", "method": {"name": "r²SCAN+U (U = 2.3 eV on Co), with Löwdin's projections of the states", "program": "our DFT code", "known_error": "In our tests on eleven compounds of Cr to Ni, VASP's U, which acts on other orbitals than our DFT code's, gave the d states 1 to 9 points more of the valence edge, in one made the lowest empty state another band's, and moved the d states' centre up by up to 0.4 eV and the anion's p down by up to 0.6 in the five where those were compared, while another choice of orbitals often changes a share by 10 to 60% of itself."}, "notes": ["Our DFT code projects the states on free atoms' orbitals, made orthogonal by Löwdin's method, and our own script averages over energy, so counts and shares are approximate.", "A shell's centre is the mean energy of the middle 80% of its filled states, over all its element's atoms, and its marks are the means around their 10% and 90% points. Its count includes its share of the bonds, so a formally empty shell has one too.", "What a shell has below the lowest energy that is counted, as in the 2s bands of N, O and F, is left out, so its count can be short.", "Energies are from the valence-band top, and states are counted down to −12 eV. A shell may have gaps between its marks, so its centre is a mean and needn't be a level. Weight in a distant band can pull a mark far out, and the centre too.", "The U lowers the filled states of the shell that it acts on and raises the empty ones, so these figures depend on its size.", "The shares of the highest filled and the lowest empty state are means over any states that are degenerate with them. Those within 0.3 eV can differ, since a flatter band nearby can outweigh that state.", "The rest of the states lies in shells that aren't named, such as most elements' outer s, or in no orbital, as between the atoms. Most metals' empty p shells aren't projected on, so their neighbours' counts and shares take in part of that weight.", "The empty d shell of Ca is projected on for the shares, and not for the counts.", "The d shell of Ca is wide enough to take in part of the neighbours' states, so its weight in the filled states can be too high.", "The remaining notes are on the crystal's structure and ground state.", "In our tests on oxides, the gap in r²SCAN with a U missed measured ones by 0.5 eV on average, and was about as often too wide as too narrow.", "r²SCAN+U can choose the wrong magnetic order, or give one to a crystal that really has none."], "caution": "The crystal's structure or ground state is in some doubt; see the notes after the results.", "structure": {"cell": {"a": 6.343, "b": 6.25, "c": 6.965, "alpha": 65.37, "beta": 86.14, "gamma": 81.7}, "sites": [["Ca", "1a", 0.0619, -0.0719, 0.0887], ["Co", "1a", 0.217, 0.2032, 0.3992], ["Co", "1a", 0.516, 0.3559, 0.9697], ["P", "1a", 0.0019, 0.486, 0.9307], ["P", "1a", 0.2705, 0.6196, 0.5316], ["P", "1a", 0.4827, 0.9333, 0.824], ["P", "1a", 0.7379, 0.0659, 0.4154], ["O", "1a", 0.0748, 0.5933, 0.6907], ["O", "1a", 0.1985, 0.3164, 0.058], ["O", "1a", 0.2155, 0.52, 0.3764], ["O", "1a", 0.2652, 0.8855, 0.3949], ["O", "1a", 0.2708, 0.0621, 0.7134], ["O", "1a", 0.4702, 0.4988, 0.6566], ["O", "1a", 0.4617, 0.6731, 0.9603], ["O", "1a", 0.5372, 0.2279, 0.297], ["O", "1a", 0.5398, 0.0475, 0.9656], ["O", "1a", 0.662, 0.943, 0.6563], ["O", "1a", 0.8134, 0.8773, 0.341], ["O", "1a", 0.8373, 0.3243, 0.9463], ["O", "1a", 0.9136, 0.2076, 0.4192], ["O", "1a", 0.9303, 0.6832, -0.0064]], "relaxed_in": "r²SCAN+U (U = 2.3 eV on Co)", "starting_structure": "a calculated one from the Materials Project"}, "values": {"filled_shells": {"Co 3d": {"electrons_per_atom": 6.7, "centre_eV": -4.87, "lower_mark_eV": -7.4, "upper_mark_eV": -1.4}, "P 3p": {"electrons_per_atom": 1.1, "centre_eV": -5.43, "lower_mark_eV": -9.5, "upper_mark_eV": -2.2}, "O 2p": {"electrons_per_atom": 5.1, "centre_eV": -2.98, "lower_mark_eV": -7.0, "upper_mark_eV": -0.6}}, "shares_within_0.3_eV_of_the_valence_band_top_percent": {"O 2p": 93, "Co 3d": 5, "Ca 3d": 1, "the rest": 2}, "shares_within_0.3_eV_of_the_conduction_band_bottom_percent": {"Co 3d": 74, "O 2p": 24, "P 3p": 1, "the rest": 1}, "shares_of_the_highest_filled_state_percent": {"O 2p": 94, "Co 3d": 4, "the rest": 1}, "shares_of_the_lowest_empty_state_percent": {"Co 3d": 73, "O 2p": 24, "P 3p": 1, "the rest": 2}}, "ground_state": {"method": "r²SCAN+U", "program": "our DFT code", "energy_above_hull_meV_per_atom": 49, "magnetic_order": "antiferromagnetic"}, "notes_on_the_results": {"notes": ["The remaining notes are on the crystal's structure and ground state.", "The crystal's relaxation moved far from the starting structure.", "The electrons with a U may settle in several states, and this is the lowest that a search found in this cell.", "In r²SCAN+U, a start with all its Co switched from high to low spin relaxes to about 268 meV per switched Co above the ground state. A start with 1 of a cell's 2 Co atoms switched from high to low spin relaxes to about 268 meV per switched Co above the ground state, with its net moment held. Any remaining spins were started parallel, so each figure includes whatever that costs against their best order. The balance between spin states depends strongly on the U, so the real crystal may be in another."]}, "run_times": {"this_property": ["Our DFT code, r²SCAN+U single point with density of states, 2 runs (42 atoms, 48 k-points, 441-point k-mesh for the density of states, spin-polarised): 7.2 to 7.3 min each on 16 vCPUs (AMD EPYC).", "Of these, the runs added for the analysis of the shells (methods run: r²SCAN+U) used 2.0 vCPU-hours.", "Of these, the runs added for the analysis of the band edges (methods run: r²SCAN+U) used 1.9 vCPU-hours.", "A calculation may also rest on runs that weren't added for it."]}}